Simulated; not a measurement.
{"material": "amorphous Zr₅₄Ta₄₆", "family": "amorphous metals", "design": {"base": "Zr", "second": "Ta", "second_percent": 46, "third": null, "third_percent": 0, "fourth": null, "fourth_percent": 0}, "nominal_atomic_percent": {"Ta": 46.0, "Zr": 54.0}, "method": "One cell of this glass, which learned potentials quenched from the melt and DFT then relaxed. One cell's values scatter about the glass's. So fast a quench leaves more disorder than a real glass has, and the composition may really crystallise or unmix. VASP then calculated the cells in r²SCAN at one k-point, without spin. A cell counts as relaxed if no force is over 0.15 eV/Å. For the moduli, our DFT code relaxed the atoms of this cell further, to a tolerance of 0.01 eV/Å, in r²SCAN at one k-point, at VASP's volume and with spin treated as in VASP. No atom moved by more than 0.02 Å. Our DFT code then relaxed the atoms again under each of six strains, at ±1%. A cell gives no moduli if an atom then moves by over 0.15 Å. One k-point is coarse for a metal, so a finer mesh could move the moduli either way. The moduli are Voigt's averages, an upper bound. Neighbours are counted within the mean of their solid-angle shells, and their means are over the atoms. The mean bond length averages each kind of bond's median. The formation energy is from the elements' crystals and molecules, whose runs had their own cutoff and k-meshes, with no correction.", "check_against_measurements": {"summary": "Against measurements on amorphous metals, this method's mean error, and its root-mean-square error in a change, were: density 3% high and 9% (31 cases); Young's modulus 9% low and 17% (58 cases, and 2 with no value). Over amorphous materials of all sorts, they were 1% high and 2% for 50 bond lengths, and 1% high and 13% for 53 coordination numbers. No formation energy or thermal conductivity was compared. Magnetisations were compared almost only for alloys rich in Fe, Co and Ni. The spins start parallel, so a dilute alloy can keep a moment here and really be no ferromagnet, as Co₄₅Y₅₅ did, with 0.12 T. Moduli for which DFT relaxed the atoms under strain, as here, weren't compared with measurements. In those that were, a learned potential proposed how the atoms shift, which relaxes them less fully, and so gives stiffer values. So this record's method is probably further below measured moduli, on average, than that comparison shows.", "properties": {"density": {"bar": "missed, with an error in a change of 9%, against a bar of 5.5% and 80% for predicting no change", "least_change_taken_as_resolved": "10%"}, "Young's modulus": {"bar": "unchecked", "least_change_taken_as_resolved": "22%"}}}, "atoms_in_the_cell": {"Ta": 46, "Zr": 54}, "density_g_per_cm3": 10.48, "youngs_modulus_gpa": 70.509, "mean_coordination": 12.58, "mean_bond_length_angstrom": 3.113, "formation_energy_ev_per_atom": 0.177, "bulk_modulus_gpa": 120.269, "shear_modulus_gpa": 25.141, "failures": [], "structure_from_the_learned_potential": {"cubic_cell_side_angstrom": 12.835, "positions_angstrom": {"Ta": [[6.602, 2.0, 3.323], [1.622, 9.563, 3.269], [0.073, 2.033, 4.469], [6.859, 12.23, 7.923], [8.515, 0.086, 0.749], [2.979, 5.598, 6.107], [6.661, 4.245, 1.589], [6.766, 9.894, 9.906], [7.605, 7.033, 5.251], [4.104, 4.421, 8.665], [9.233, 8.023, 0.763], [10.215, 1.833, 11.584], [10.913, 0.151, 4.944], [8.533, 12.289, 3.449], [4.749, 3.084, 5.611], [1.235, 2.008, 1.737], [3.052, 6.168, 10.882], [2.333, 10.471, 8.608], [7.831, 5.813, 12.553], [3.697, 11.084, 4.3], [4.581, 11.668, 9.702], [10.249, 10.608, 1.56], [9.836, 7.971, 7.049], [10.459, 3.066, 6.121], [11.186, 5.969, 0.264], [8.239, 1.303, 5.613], [10.175, 5.76, 5.31], [2.184, 3.814, 3.944], [8.633, 10.239, 11.948], [11.312, 0.266, 9.601], [1.413, 5.676, 8.512], [4.2, 8.92, 10.995], [5.693, 5.618, 6.762], [12.273, 3.433, 12.604], [0.032, 5.891, 10.885], [1.569, 8.308, 10.165], [12.278, 1.252, 7.135], [0.243, 0.799, 11.865], [9.621, 0.116, 7.572], [6.583, 8.382, 12.382], [10.761, 11.93, 12.014], [5.962, 12.705, 5.196], [5.655, 12.391, 2.428], [10.181, 4.684, 10.827], [11.122, 5.495, 8.087], [0.802, 12.382, 3.376]], "Zr": [[8.339, 5.424, 7.922], [12.15, 4.414, 2.799], [7.072, 8.366, 7.586], [11.811, 10.876, 7.172], [1.789, 8.753, 6.327], [9.641, 2.461, 3.436], [4.937, 1.642, 9.955], [9.648, 10.377, 9.166], [2.908, 12.118, 1.578], [4.782, 10.34, 7.03], [1.455, 12.095, 6.113], [3.854, 7.561, 8.267], [4.301, 9.4, 1.75], [6.241, 1.607, 0.192], [12.423, 3.135, 9.397], [12.005, 7.86, 2.241], [6.641, 2.622, 7.742], [11.352, 0.773, 1.692], [4.898, 5.246, 3.754], [2.093, 2.796, 7.066], [4.418, 8.035, 4.903], [0.209, 10.916, 0.911], [12.235, 7.651, 5.342], [6.731, 7.276, 2.391], [12.191, 8.105, 8.604], [9.41, 8.675, 3.852], [12.753, 10.81, 10.17], [3.254, 1.104, 4.146], [11.558, 8.752, 11.936], [2.428, 11.055, 11.586], [6.445, 9.887, 4.443], [1.705, 4.944, 0.77], [6.046, 6.436, 10.094], [2.014, 6.707, 3.369], [4.08, 0.49, 7.269], [3.254, 1.131, 12.249], [9.223, 5.737, 2.596], [8.771, 10.827, 6.037], [2.035, 3.407, 10.768], [8.029, 0.057, 10.48], [4.835, 4.027, 11.864], [11.773, 10.394, 4.126], [7.536, 3.453, 10.81], [5.655, 11.414, 12.338], [9.528, 2.641, 8.782], [9.123, 7.505, 10.298], [7.622, 4.19, 4.968], [7.415, 10.179, 1.723], [4.111, 2.914, 1.875], [1.673, 0.466, 9.248], [4.507, 6.465, 0.692], [0.132, 4.703, 5.905], [1.716, 8.106, 0.266], [9.306, 3.381, 0.718]]}}, "structure_relaxed_by_dft": {"cubic_cell_side_angstrom": 12.805, "positions_angstrom": {"Ta": [[6.613, 1.987, 3.264], [1.621, 9.487, 3.335], [0.059, 1.977, 4.458], [6.768, 12.302, 7.91], [8.419, 0.22, 0.833], [3.019, 5.577, 6.045], [6.731, 4.218, 1.55], [6.771, 9.97, 9.886], [7.64, 7.216, 5.283], [4.187, 4.419, 8.595], [9.221, 8.084, 0.791], [10.168, 1.817, 11.656], [10.857, 0.182, 5.031], [8.553, 12.231, 3.503], [4.997, 2.99, 5.767], [1.225, 1.985, 1.753], [3.146, 6.19, 10.836], [2.321, 10.477, 8.461], [7.821, 5.881, 12.621], [3.587, 11.12, 4.345], [4.531, 11.63, 9.625], [10.273, 10.679, 1.676], [9.893, 8.06, 6.843], [10.169, 3.031, 6.234], [11.301, 5.939, 0.262], [8.048, 1.315, 5.582], [10.111, 5.64, 5.367], [2.079, 3.845, 3.799], [8.571, 10.25, 11.94], [11.233, 0.221, 9.605], [1.467, 5.645, 8.423], [4.17, 8.925, 10.842], [5.765, 5.639, 6.744], [12.318, 3.387, 12.56], [0.157, 5.84, 10.85], [1.583, 8.247, 9.951], [12.193, 1.438, 7.152], [0.209, 0.673, 11.888], [9.506, 0.175, 7.584], [6.486, 8.353, 12.313], [10.691, 11.881, 12.043], [5.886, 12.618, 5.133], [5.558, 12.429, 2.358], [10.202, 4.802, 10.779], [11.218, 5.182, 8.024], [0.778, 12.333, 3.38]], "Zr": [[8.46, 5.515, 7.946], [12.184, 4.474, 2.781], [7.128, 8.331, 7.732], [11.839, 10.829, 7.236], [1.682, 8.595, 6.404], [9.66, 2.502, 3.491], [4.858, 1.644, 9.814], [9.663, 10.366, 9.161], [2.852, 12.166, 1.579], [4.824, 10.258, 7.01], [1.355, 12.139, 6.103], [3.911, 7.482, 8.181], [4.23, 9.437, 1.675], [6.106, 1.529, 0.063], [12.432, 3.017, 9.574], [12.057, 7.915, 2.164], [6.813, 2.712, 7.908], [11.274, 0.741, 1.757], [4.852, 5.034, 3.696], [2.111, 2.819, 7.057], [4.318, 8.021, 4.822], [0.228, 10.847, 0.904], [12.215, 7.397, 5.044], [6.693, 7.296, 2.437], [11.922, 7.853, 8.688], [9.391, 8.76, 3.766], [12.687, 10.661, 10.176], [3.252, 1.209, 4.183], [11.514, 8.711, 11.927], [2.414, 11.021, 11.549], [6.37, 9.884, 4.339], [1.793, 4.871, 0.658], [6.131, 6.375, 10.046], [2.044, 6.666, 3.3], [3.973, 0.448, 7.171], [3.123, 1.16, 12.141], [9.332, 5.864, 2.587], [8.658, 10.747, 6.084], [2.124, 3.45, 10.562], [8.001, 0.09, 10.468], [4.862, 4.026, 11.799], [11.73, 10.309, 4.289], [7.577, 3.482, 10.998], [5.609, 11.37, 12.313], [9.53, 2.632, 8.95], [9.061, 7.598, 10.327], [7.596, 4.281, 4.882], [7.356, 10.226, 1.676], [4.159, 2.725, 1.805], [1.594, 0.387, 9.209], [4.507, 6.403, 0.76], [0.119, 4.588, 5.847], [1.651, 8.073, 0.103], [9.393, 3.454, 0.777]]}}, "run_times": ["tight r²SCAN relaxation in our DFT code, 6 runs (100 atoms): 47 to 170 s each on 16 vCPUs (AMD EPYC, Intel Xeon).", "r²SCAN relaxations in our DFT code at a strain of each sign, 26 runs (100 atoms): 78 to 305 s each on 16 vCPUs (AMD EPYC, Intel Xeon)."]}